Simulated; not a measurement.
{"formula": "CaMg2TeO6", "space_group": "R3", "property": "refractive index and optical absorption", "method": {"name": "r²SCAN by independent particles, moved to HSE06's gap, without excitons, local fields, phonons or spin–orbit coupling", "program": "dft", "known_error": "In our tests on 54 crystals with direct gaps over 1.2 eV, it missed the refractive index measured below the gap by 3% on average, while Abbe numbers were about a quarter too high, and absorption near the edge was often only half the measured."}, "notes": ["If p, d or f levels of Te form a band edge, spin–orbit coupling mixes them, which can brighten a weak or forbidden transition, though not one that parity forbids.", "The remaining notes are on the crystal's structure and ground state.", "The gap in r²SCAN is typically 20 to 30% too narrow, by our tests."], "structure": {"cell": {"a": 5.295, "c": 14.387}, "sites": [["Ca", "3a", 0, 0, 0], ["Mg", "3a", 0, 0, 0.2115], ["Mg", "3a", 0, 0, 0.7214], ["Te", "3a", 0, 0, 0.5185], ["O", "9b", 0.0248, 0.3436, 0.1175], ["O", "9b", 0.0714, 0.7004, 0.272]], "relaxed_in": "r²SCAN", "starting_structure": "a calculated one from the Alexandria database"}, "values": {"refractive_index_at_long_wavelengths": 1.78, "electronic_permittivity": 3.18, "refractive_index_at_589_nm": 1.81, "refractive_index_at_589_nm_by_polarisation": {"across c": 1.81, "along c": 1.79}, "birefringence_at_long_wavelengths": 0.018, "birefringence_at_589_nm": 0.019, "abbe_number": 48, "onset_of_direct_absorption_at_1_per_μm_eV": 5.3, "onset_above_band_gap_eV": 0.31, "onset_of_direct_absorption_at_10_per_μm_eV": 5.79, "direct_absorption_at_589_nm_per_μm": 0, "efficiency_of_an_ideal_solar_cell_0.5_μm_thick_by_direct_absorption_percent": 0.0}, "ground_state": {"method": "r²SCAN", "program": "dft", "energy_above_hull_meV_per_atom": 49, "magnetic_order": "none"}, "notes_on_the_results": {"notes": ["Every transition is moved up by 1.11 eV, which makes the least direct gap 5.27 eV, as in HSE06. The band gap in HSE06 is 5.00 eV, and without phonons nothing is absorbed between the two.", "The transition across r²SCAN's least direct gap, at Γ, is weak: its Kane energy 2|p|²/m is 0.93 eV, as a mean over polarisations (1.4 across c and 0.00 along c). That is summed over the 2 transitions within about 0.03 eV of the lowest. The first transition at that point whose mean Kane energy is 1 eV or more lies 0.09 eV higher.", "The polarisations' onsets lie close together: their spread, from where one reaches 1 per μm to where all do, is 0.02 eV.", "Up to 12 eV, the mean ε₂, smoothed by 0.1 eV, has peaks of 1.9 at 6.7 eV and 8.8 at 10.6 eV.", "The onsets share the error of HSE06's gap. In our tests on crystals other than halides to which it gave 4 to 6 eV, HSE06 missed 14 measured band gaps by 0.4 eV on average, nearly always too narrow, and 28 edges of absorption by as much, either way."]}, "run_times": {"this_property": ["HSE06 single point with band energies (10 atoms, 50 k-points, bands at 3 k-points): 16 s on 16 vCPUs (AMD EPYC).", "r²SCAN single point with independent-particle optics (10 atoms, 162 k-points, 81-point k-mesh for the optics, 74 bands, k·p interpolation between the k-points): 26 s on 4 vCPUs (AMD EPYC).", "r²SCAN single point with independent-particle optics (10 atoms, 162 k-points, 1 k-point for the optics, 22 empty bands): 14 s on 4 vCPUs (AMD EPYC).", "Together these used 6.9 vCPU-minutes."]}}